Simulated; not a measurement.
{"material": "amorphous Si₇₈B₂₂ oxynitride with 16% N", "nominal_atomic_percent": {"B": 8.0, "N": 10.18, "O": 53.45, "Si": 28.36}, "how_its_cells_were_made": "The learned potential PET-MAD-S 1.6 cooled 6 melts of about 99 atoms (starting temperature 4000 to 4500 K) at 110 to 120 K/ps, with its pressure corrected to DFT's, to 45% of their starting temperature, and then to 300 K in a few ps. VASP, in r²SCAN+rVV10 without spin, then relaxed each glass's atoms and volume at 0 K. Springs kept the hot anions from pairing. So fast a quench leaves more disorder than a real glass has, and the composition may really crystallise or unmix.", "caution": "Some of these results are doubtful; see the notes after them.", "cells": 6, "density": {"method": "The volume that VASP's r²SCAN+rVV10 gave after the learned potential's quench.", "known_error": "It was 4% from the measured density (root mean square) in 45 oxide glasses and dense films.", "g_per_cm3": 2.33}, "thermal_conductivity": {"method": "Calculated by the harmonic theory of Allen and Feldman, in r²SCAN+rVV10 without spin, by our plane-wave PAW DFT code. That relaxed each cell's atoms again at its volume, to 0.003 eV/Å, and found its force constants by perturbation theory, at 500 eV and Γ. They were interpolated to 4×4×4 wavevectors, with the long-ranged forces of the Born charges. Those forces are left out in cell 1, where the filled and empty levels at that k-point, which may be a defect's, lie within 0.5 eV, and the levels there are smeared by 0.05 eV. A mode's diffusivity sums its couplings to the others by the heat flux, and we gave that sum's delta function a Gaussian's standard deviation of 1.6 to 1.7 meV, which is four spacings of the lower half of the modes. The modes have Bose–Einstein statistics, and the structure is frozen at every temperature. Anharmonicity, the long free paths of sound waves, any electrons' heat and a film's interfaces are left out.", "known_error": "It usually reads low, and it failed its check on films. For about 55 bulk oxide glasses at room temperature, it gave a median 0.8 of the measured value, and 0.65 to 1.1 for eight in ten. About a quarter of those were measured as diffusivities, which we multiplied by our own heat capacities. For 19 oxide and nitride films the median was 0.8 too, but that range was 0.5 to 1.6, and it predicted the changes between one laboratory's films no better than assuming none. In–Zn and In–Ga–Zn oxides read 0.45 to 0.75, and no oxide of Hf or Zr could be checked. Other temperatures are nearly unchecked, and the cold values can be much lower still, as Si₃N₄'s was at 100 K.", "numerical_tests": "In tests on three to fourteen oxide cells each, other k-points, a higher cutoff or HSE06 moved the value at 300 K by under 2%. Twice the atoms moved Al₂O₃'s by 2%, and SiO₂'s by −1 ± 8%. VASP's force constants, with our own sum, agreed within 3% in two cells.", "at_300_k_w_per_m_k": 0.916, "its_standard_error_over_the_cells": 0.03, "by_cell_at_300_k_w_per_m_k": {"1": 0.839, "2": 1.01, "3": 0.891, "4": 0.948, "5": 0.868, "6": 0.937}, "thermal_diffusivity_at_300_k_mm2_per_s": 0.525, "by_temperature_w_per_m_k": {"100 K": 0.422, "150 K": 0.608, "200 K": 0.742, "250 K": 0.841, "300 K": 0.916, "400 K": 1.02, "500 K": 1.09, "600 K": 1.13}}, "minimum_thermal_conductivity": {"method": "Cahill and Pohl's formula, for comparison, with the speeds of sound from Voigt's averages of VASP's r²SCAN+rVV10 elastic constants. For those a learned potential proposed how the ions follow a strain.", "known_error": "For about 75 oxides and nitrides, the value at 300 K was a median 1.0 times the measured one, and 0.7 to 1.6 for eight in ten. Such cells' Young's moduli average about a fifth under the measured ones, so the speeds are probably a tenth low.", "longitudinal_and_transverse_speeds_km_per_s": [6.56, 3.81], "at_300_k_w_per_m_k": 1.2, "at_high_temperature_w_per_m_k": 1.4}, "thermodynamics": {"method": "Our harmonic sums over the same r²SCAN+rVV10 modes of our DFT code, at constant volume.", "known_error": "They weren't checked against measurements. They leave out anharmonicity, expansion, the glass transition and the configurational entropy.", "heat_capacity_j_per_g_k": {"100 K": 0.248, "150 K": 0.402, "200 K": 0.535, "250 K": 0.65, "300 K": 0.749, "400 K": 0.902, "500 K": 1.01, "600 K": 1.08}, "vibrational_entropy_at_300_k_j_per_k_and_mole_of_atoms": 12.7, "zero_point_energy_mev_per_atom": 111.0}, "vibrations": {"method": "Our sums over the same harmonic r²SCAN+rVV10 modes and Allen–Feldman diffusivities of our DFT code, with the cells pooled. A participation ratio is 1 where all atoms share a mode's energy equally.", "known_error": "They weren't checked against measurements. In four cells of various glasses, VASP's wavenumbers agreed within about 5 cm⁻¹ (root mean square). So small a cell describes the lowest band poorly, and overstates a localised mode's participation ratio.", "columns": ["per cent of the modes", "their mean diffusivity in mm²/s", "per cent of the conductivity at 300 K", "their mean participation ratio at Γ", "per cent of the infrared intensity at Γ, by the Born charges of cells 2, 3, 4, 5 and 6"], "by_wavenumber_per_cm": {"0 to 100": [4.6, 0.966, 14.8, 0.42, 0.0], "100 to 200": [10.6, 0.753, 25.7, 0.47, 0.2], "200 to 300": [11.2, 0.632, 21.3, 0.46, 0.7], "300 to 400": [12.2, 0.498, 16.3, 0.47, 3.2], "400 to 500": [11.0, 0.353, 9.1, 0.44, 7.8], "500 to 600": [6.0, 0.308, 3.6, 0.39, 2.9], "600 to 700": [6.6, 0.334, 3.5, 0.3, 3.0], "700 to 800": [6.7, 0.308, 2.7, 0.31, 4.0], "800 to 900": [6.3, 0.155, 1.0, 0.23, 9.2], "900 to 1000": [5.5, 0.12, 0.5, 0.14, 15.7], "1000 to 1100": [6.8, 0.177, 0.7, 0.17, 22.3], "1100 to 1200": [5.7, 0.22, 0.5, 0.17, 12.0], "1200 to 1300": [2.8, 0.157, 0.1, 0.09, 5.4], "1300 to 1400": [2.1, 0.147, 0.1, 0.07, 6.6], "1400 to 1500": [1.4, 0.128, 0.0, 0.05, 4.8], "1500 to 1600": [0.2, 0.049, 0.0, 0.03, 1.1], "1900 to 2000": [0.2, 0.025, 0.0, 0.02, 1.2], "2000 to 2100": [0.1, 0.0, 0.0, 0.02, 0.0]}}, "dielectric_response": {"method": "Perturbation theory in r²SCAN+rVV10 by our DFT code, on a shifted 2×2×2 mesh, with the ions' part from the harmonic modes at Γ. One soft mode can dominate that part in a cell, so these are medians over cells 2, 3, 4, 5 and 6.", "known_error": "These weren't themselves checked against measurements. In 356 oxide cells both constants were a median 2% above those of a method in VASP, whose static constant erred by about 25% against measured oxides. That one was 1.6 to 1.8 times too high for five of nine films with much La or Zr, and only 0.4 to 0.6 of the four highest measured constants, those of Nb₂O₅, SrTa₂O₆, LaLuO₃ and a bismuth borate.", "electronic_dielectric_constant": 2.45, "static_dielectric_constant": 4.49, "mean_born_charges_e": {"B": 2.12, "N": -1.97, "O": -1.68, "Si": 3.24}}, "notes_on_the_results": {"caution": ["In these cells, as last relaxed in r²SCAN+rVV10 by our DFT code, boron has only two neighbours within 2 Å at 4 of 48 sites. The learned potential's fast quench often leaves such atoms, which a real glass needn't have. In r²SCAN+rVV10, cells with them typically have a harmonic mode at 1,800 to 2,100 cm⁻¹, which cells without them lack."]}, "run_times": ["r²SCAN+rVV10 relaxation, perturbation theory and Allen–Feldman sums in our DFT code (99 atoms): 522 s on 16 vCPUs (AMD EPYC).", "r²SCAN+rVV10 relaxation, perturbation theory with a field and Allen–Feldman sums in our DFT code, 5 runs (99 atoms): 251 to 411 s each on 16 vCPUs (AMD EPYC)."]}